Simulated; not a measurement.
{"formula": "EuGe2", "space_group": "Cmmm", "property": "altermagnetism and spin splitting", "method": {"name": "r²SCAN", "program": "dft", "known_error": "Its classing of a given order agreed with a second analysis for all 137 antiferromagnets in our tests, so it is as sure as the calculated order and structure."}, "notes": ["These values belong to the calculated collinear order, which may well not be the real one, and another order would have others.", "In the calculated order, spins are opposed in all of the Eu–Eu pairs at 4.27 Å and in none at 4.30 Å. The real crystal's pattern can be another.", "The remaining notes are on the crystal's structure and ground state.", "r²SCAN puts Eu's filled 4f levels too high, which narrows the gap of a compound of divalent Eu or closes it, and its volume can be 5% too small.", "r²SCAN can choose the wrong magnetic order in a metal."], "values": {"is_altermagnet": false, "largest_spin_moment_within_a_sphere_μB": 6.79}, "structure": {"cell": {"a": 4.565, "b": 7.216, "c": 4.297}, "sites": [["Eu", "2a", 0, 0, 0], ["Ge", "4j", 0, 0.3275, 0.5]], "relaxed_in": "r²SCAN", "starting_structure": "a calculated one from the Materials Project"}, "ground_state": {"method": "r²SCAN", "program": "dft", "energy_above_hull_meV_per_atom": 54, "magnetic_order": "antiferromagnetic"}, "notes_on_the_results": {"notes": ["It isn't an altermagnet, since a translation takes one spin's atoms to the other's, which makes the two spins' bands the same at every k-point. None of the orders that were searched is one.", "The remaining notes are on the crystal's structure and ground state.", "The crystal's relaxation began in space group P-3m1 with 3 atoms in the primitive cell, and didn't keep that symmetry.", "The crystal lies 54 meV per atom above another structure of this formula, one from the Materials Project in space group P-3m1."]}}